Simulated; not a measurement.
{"formula": "C14H14N8S4", "space_group": "P2_1/c", "property": "orbital make-up of the electronic states", "method": {"name": "r²SCAN+rVV10, with Löwdin's projections of the states", "program": "our DFT code", "known_error": "In our tests on 61 crystals, our DFT code and VASP agreed within 0.05 eV on a centre and 1 point on a share nine times in ten, but another choice of orbitals often changes a share by 10 to 60% of itself, and typically moves a centre by 0.1 eV, or by 0.3 for an early metal's d and 0.7 for a metal's p."}, "notes": ["Our DFT code projects the states on free atoms' orbitals, made orthogonal by Löwdin's method, and our own script averages over energy, so counts and shares are approximate.", "A shell's centre is the mean energy of the middle 80% of its filled states, over all its element's atoms, and its marks are the means around their 10% and 90% points. Its count includes its share of the bonds, so a formally empty shell has one too.", "Energies are from the valence-band top, and states are counted down to −12 eV. A shell may have gaps between its marks, so its centre is a mean and needn't be a level. Weight in a distant band can pull a mark far out, and the centre too.", "The shares of the highest filled and the lowest empty state are means over any states that are degenerate with them. Those within 0.3 eV can differ, since a flatter band nearby can outweigh that state.", "The rest of the states lies in shells that aren't named, such as most elements' outer s, or in no orbital, as between the atoms.", "The remaining notes are on the crystal's structure and ground state.", "In a crystal of molecules, the gap in r²SCAN+rVV10 was typically 35 to 45% narrower than by G₀W₀ in our tests."], "caution": "Some of these results are doubtful; see the notes after them.", "structure": {"cell": {"a": 6.992, "b": 7.731, "c": 16.654, "beta": 104.21}, "sites": [["C", "4e", 0.0264, 0.0678, 0.1244], ["C", "4e", 0.0884, 0.5353, 0.9891], ["C", "4e", 0.1414, 0.0194, 0.4178], ["C", "4e", 0.2095, 0.66, 0.0377], ["C", "4e", 0.2555, 0.2109, 0.7003], ["C", "4e", 0.3051, 0.5511, 0.8974], ["C", "4e", 0.3693, 0.7246, 0.0121], ["H", "4e", 0.0558, 0.1155, 0.3775], ["H", "4e", 0.1443, 0.0809, 0.9642], ["H", "4e", 0.1827, 0.7091, 0.0948], ["H", "4e", 0.223, 0.0599, 0.8714], ["H", "4e", 0.3486, 0.5107, 0.8419], ["H", "4e", 0.3996, 0.228, 0.6016], ["H", "4e", 0.4622, 0.6772, 0.549], ["N", "4e", 0.1143, 0.0514, 0.9024], ["N", "4e", 0.1602, 0.1101, 0.085], ["N", "4e", 0.2837, 0.233, 0.1284], ["N", "4e", 0.4175, 0.6725, 0.943], ["S", "4e", 0.0503, 0.1792, 0.218], ["S", "4e", 0.3875, 0.0607, 0.763]], "relaxed_in": "r²SCAN+rVV10", "starting_structure": "a measured one from the Crystallography Open Database"}, "values": {"filled_shells": {"C 2p": {"electrons_per_atom": 2.5, "centre_eV": -5.52, "lower_mark_eV": -9.7, "upper_mark_eV": -1.9}, "H 1s": {"electrons_per_atom": 0.6, "centre_eV": -7.14, "lower_mark_eV": -10.6, "upper_mark_eV": -3.8}, "N 2p": {"electrons_per_atom": 3.6, "centre_eV": -5.52, "lower_mark_eV": -10.6, "upper_mark_eV": -1.2}, "S 3p": {"electrons_per_atom": 4.1, "centre_eV": -2.7, "lower_mark_eV": -6.8, "upper_mark_eV": -0.3}}, "shares_within_0.3_eV_of_the_valence_band_top_percent": {"S 3p": 47, "N 2p": 45, "C 2p": 6, "the rest": 2}, "shares_within_0.3_eV_of_the_conduction_band_bottom_percent": {"C 2p": 68, "N 2p": 27, "S 3p": 1, "the rest": 4}, "shares_of_the_highest_filled_state_percent": {"S 3p": 52, "N 2p": 42, "C 2p": 4, "the rest": 2}, "shares_of_the_lowest_empty_state_percent": {"C 2p": 69, "N 2p": 26, "S 3p": 1, "the rest": 4}}, "ground_state": {"method": "r²SCAN+rVV10", "program": "our DFT code", "energy_above_hull_meV_per_atom": 209, "magnetic_order": "none"}, "notes_on_the_results": {"notes": ["What a shell has below the lowest energy that is counted, as in the 2s bands of N, O and F, is left out, so its count can be short. That limit may run through a band here, so the marks and centres of H 1s and N 2p may depend on it.", "The remaining notes are on the crystal's structure and ground state.", "Its volume ends 8% smaller than in the measured structure from which it began. The calculation leaves out thermal and zero-point expansion."]}, "run_times": {"this_property": ["Our DFT code, r²SCAN+rVV10 single point with density of states (80 atoms, 48 k-points, 224-point k-mesh for the density of states): 5.4 min on 16 vCPUs (Intel Xeon)."]}}